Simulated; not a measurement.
{"formula": "MgAg2In", "space_group": "Fm-3m", "property": "surface energy and work function", "of": {"face": "(1 1 0)", "termination": "MgAg2In, with MgAg2In at 2.36 Å beneath it as cut"}, "method": {"name": "r²SCAN on a slab", "program": "dft", "known_error": "In our r²SCAN tests, work functions were 0.2 eV too low on average and up to 0.7 (37 faces of 16 crystals), and five elements' mean surface energies within 21% of measurement; compounds' are untested."}, "notes": ["The surface stress is rough: in our test on one face of a metal, it went from 0.8 to 1.9 N/m with the mesh and the thickness.", "The cut breaks 12.6 Ag–Ag (3.35 Å), 12.6 Ag–In (2.90 Å), 12.6 Mg–Ag (2.90 Å) and 12.6 Mg–In (3.35 Å) bonds per nm², for the two new faces together.", "The slab is bare and stoichiometric. A learned potential (PET-OMat) chose its cut and starting positions, from which r²SCAN relaxed it. A reconstruction may have been missed, and no other thickness was tried."], "structure": {"cell": {"a": 6.69}, "sites": [["Mg", "4a", 0, 0, 0], ["Ag", "8c", 0.25, 0.25, 0.25], ["In", "4b", 0.5, 0.5, 0.5]], "relaxed_in": "r²SCAN", "starting_structure": "a calculated one from the Materials Project", "slab": {"atoms": 28, "thickness_A": 16.6, "surface_cell": {"a": 4.73, "b": 6.69, "gamma": 90.0}}}, "values": {"surface_energy_J_per_m2": 0.77, "work_function_eV": 4.29, "tensile_surface_stress_averaged_over_directions_N_per_m": 2.0, "outer_atoms_move_out_from_slab_middle_A": {"Ag": -0.02, "Mg": 0.04, "In": 0.22}}, "ground_state": {"method": "r²SCAN", "program": "dft", "energy_above_hull_meV_per_atom": 0, "magnetic_order": "none"}, "run_times": {"this_property": ["The learned potential PET-OMat, first guess at the structure, which DFT may not use (4 atoms): 11 s on 4 vCPUs (AMD EPYC).", "The learned potential PET-OMat, screening and relaxations of candidate slabs, 3 runs (at most 112 atoms): from 34 s (1 face) to 1.7 min (8 faces) on 16 vCPUs, summing to 2.9 min.", "r²SCAN relaxation in a fixed cell, 6 runs (cell with vacuum): from 16 s (16 atoms, 64 k-points, 5 steps) to 92 s (32 atoms, 40 k-points, 5 steps) on 16 vCPUs (AMD EPYC), summing to 4.9 min.", "r²SCAN single point, 8 runs: from 18 s (16 atoms, 144 k-points, cell with vacuum) to 1.7 min (32 atoms, 84 k-points, cell with vacuum) on 16 vCPUs (AMD EPYC), summing to 6.0 min.", "r²SCAN single point, 3 runs (4 atoms): from 30 s (2,448 k-points) to 50 s (3,024 k-points) on 4 vCPUs (AMD EPYC), summing to 1.8 min.", "Together these used 3.8 vCPU-hours.", "These runs were for 6 cuts of its faces together."]}}